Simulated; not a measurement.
{"formula": "RbKNpO4", "space_group": "I4mm", "property": "Mössbauer parameters", "of": {"nucleus": "237Np"}, "method": {"name": "r²SCAN", "program": "dft", "known_error": "In our tests its isomer shifts missed 6 measured ones by 6 mm/s on average, of a range of 92."}, "notes": ["The parameters are for atoms at rest. They are calculated with harder PAW data than usual. Velocities are for the γ ray of 59.54 keV. They are calculated without the U, on the structure and in the magnetic order that r²SCAN+U gave. The coupling is eQVzz, for the ground level's tabulated quadrupole moment Q of +3886 mb (Stone, IAEA, INDC(NDS)-0833, 2021).", "The isomer shift is against NpAl₂, from the density at the nucleus by a straight line that is fitted to the measured shifts of 6 sites. So few sites, of which only one is in a metal, make the known error itself unsure. The one of Np(VI) was missed by 16 mm/s when it was left out of the fit. We haven't compared this nucleus's calculated couplings with measured ones.", "Spin–orbit coupling is left out, which can move the gradients at and beside Np. In our tests it moved some heavy elements' by next to nothing, and Bi's in Bi₂Se₃ by over half.", "The gradients are those of the magnetic state, whose order, uneven filling of the orbitals or slight distortion can give a site a gradient or an asymmetry that the structure's symmetry forbids.", "The line was fitted to shifts from −57 to +35 mm/s, so one outside that range may be further off.", "The remaining notes are on the crystal's structure and ground state.", "The ground state's moments on neptunium are the spins alone, without the orbital moments that spin–orbit coupling brings. The real moments on neptunium, and their order, may be quite different, or they may vanish.", "With spin–orbit coupling a gap in r²SCAN+U is usually too narrow, so it needn't be nearer the real one than the gap without.", "r²SCAN+U can choose the wrong magnetic order, or give one to a crystal that really has none."], "caution": "The crystal's structure or ground state is in some doubt; see the notes after the results.", "values": {"sites": {"Np": {"isomer_shift_mm_per_s": -59, "quadrupole_coupling_mm_per_s": null}}}, "structure": {"cell": {"a": 4.327, "c": 13.533}, "sites": [["Rb", "2a", 0, 0, 0], ["K", "2a", 0, 0, 0.3003], ["Np", "2a", 0, 0, 0.6539], ["O", "2a", 0, 0, 0.5131], ["O", "2a", 0, 0, 0.7942], ["O", "4b", 0, 0.5, 0.1556]], "relaxed_in": "r²SCAN+U (U = 1 eV on Np)", "starting_structure": "a calculated one from the Alexandria database"}, "ground_state": {"method": "r²SCAN+U", "program": "dft", "energy_above_hull_meV_per_atom": 4, "magnetic_order": "antiferromagnetic"}, "notes_on_the_results": {"notes": ["At Np the calculation gives a quadrupole coupling eQVzz of +97.08 mm/s, from Vzz = +49.6 along c (towards a neighbouring O) and η = 0, with Vzz in 10²¹ V/m².", "No quadrupole coupling is given as a value, since the f shell may be partly filled, and this calculation can't be relied on for which of its orbitals are filled.", "No hyperfine field is given, since at Np it usually comes mostly from the 5f electrons' orbital moment, which needs spin–orbit coupling.", "The remaining notes are on the crystal's structure and ground state.", "The electrons with a U may settle in several states, and this is the lowest that a search found in this cell."]}, "run_times": {"this_property": ["r²SCAN single point (14 atoms, 36 k-points, spin-polarised): 32 s on 4 vCPUs (AMD EPYC).", "r²SCAN single point (14 atoms, 144 k-points, spin-polarised): 45 s on 16 vCPUs (Intel Xeon).", "r²SCAN single point with electric field gradients (14 atoms, 144 k-points, spin-polarised, 800 eV cutoff): 64 s on 16 vCPUs (Intel Xeon).", "Together these used 31 vCPU-minutes."]}}